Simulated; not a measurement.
{"formula": "Cu2ZrTeS2", "space_group": "C2/m", "property": "Seebeck coefficient against doping and temperature", "of": {"carriers": "electrons"}, "method": {"name": "Boltzmann equation at a constant relaxation time, on HSE06's bands with spin–orbit coupling, as our own script fitted them to its levels and r²SCAN's", "program": "The DFT code and BoltzTraP2 26.3.1", "known_error": "In our tests on 16 doped crystals with gaps under 1 eV in r²SCAN, it missed 66 measured coefficients by 20 μV/K in the median, and nine in ten by under 70. Our checks add no k-points between the lines that a note describes, so a value can occasionally be off by several times what they show, above all where many bands cross near an edge, as in a supercell."}, "notes": ["Each mass is that of one parabolic band with as many electrons and the same conductivity or Seebeck coefficient. Those are of the electrons alone, and count the undoped crystal's own among them.", "The values without an axis are for grains of all orientations side by side. In so low a symmetry the axes are the conductivity's principal ones, which are found anew at each doping and temperature.", "While one sign of carrier conducts, the coefficient depends on how the relaxation time changes with energy, and not on its length. The second set of values has scattering in proportion to the density of states, which in doped crystals missed measurements by more, nearly always falling short, and sometimes had the wrong sign.", "The highest power factor is sought among the dopings of 10¹⁷ to 10²¹ per cm³ that give the coefficient the carriers' own sign, and leave the Fermi level within 0.5 eV of the gap.", "Doping only moves the Fermi level in the static crystal's bands, which is crude at 10²¹ per cm³. Phonon drag and polarons are left out, and whether the crystal can be so doped or so heated isn't calculated.", "The remaining notes are on the crystal's structure and ground state.", "r²SCAN puts Cu's and Ag's filled d levels too high, so such a compound's gap is typically 0.6 to 1.1 eV too narrow, and can close."], "caution": "Some of these results are doubtful; see the notes after them.", "values": {"net_doping_per_cm3": [1e+18, 1e+19, 1e+20, 1e+21], "seebeck_coefficient_microvolt_per_K": {"300 K": [-472, -277, -110, -10], "600 K": [-541, -368, -182, -37], "900 K": [49, -375, -228, -71]}, "seebeck_coefficient_with_scattering_by_density_of_states_microvolt_per_K": {"300 K": [-424, -230, -69, -9], "600 K": [-462, -310, -125, -4], "900 K": [256, -267, -167, -13]}, "seebeck_coefficient_by_axis_microvolt_per_K": {"best conducting": {"300 K": [-472, -277, -111, -14], "600 K": [-543, -372, -188, -37], "900 K": [64, -377, -233, -65]}, "second": {"300 K": [-473, -278, -108, -4], "600 K": [-554, -358, -168, -36], "900 K": [265, -401, -212, -73]}, "third": {"300 K": [null, null, null, null], "600 K": [null, null, null, -40], "900 K": [-468, null, null, -127]}}, "conductivity_over_relaxation_time_1e18_per_ohm_m_s": {"300 K": [0.043, 0.43, 4.1, 24], "600 K": [0.04, 0.39, 3.7, 22], "900 K": [0.14, 0.35, 3.2, 20]}, "conductivity_over_relaxation_time_by_axis_1e18_per_ohm_m_s": {"best conducting": {"300 K": [0.091, 0.9, 8.6, 60], "600 K": [0.085, 0.83, 8.0, 54], "900 K": [0.32, 0.77, 7.0, 46]}, "second": {"300 K": [0.026, 0.26, 2.5, 8.6], "600 K": [0.023, 0.23, 2.1, 9.0], "900 K": [0.067, 0.19, 1.7, 8.8]}, "third": {"300 K": [null, null, null, null], "600 K": [null, null, null, 3.9], "900 K": [0.037, null, null, 4.6]}}, "undoped_seebeck_coefficient_microvolt_per_K": {"300 K": 498, "600 K": 278, "900 K": 209}, "undoped_seebeck_coefficient_with_scattering_by_density_of_states_microvolt_per_K": {"300 K": 737, "600 K": 444, "900 K": 345}, "undoped_seebeck_coefficient_by_axis_microvolt_per_K": {"best conducting": {"300 K": 555, "600 K": 306, "900 K": 221}, "second": {"300 K": 811, "600 K": 474, "900 K": 365}, "third": {"300 K": -873, "600 K": -560, "900 K": -421}}, "undoped_conductivity_over_relaxation_time_1e18_per_ohm_m_s": {"300 K": 7.5e-06, "600 K": 0.011, "900 K": 0.16}, "undoped_conductivity_over_relaxation_time_by_axis_1e18_per_ohm_m_s": {"best conducting": {"300 K": 1.7e-05, "600 K": 0.025, "900 K": 0.36}, "second": {"300 K": 4e-06, "600 K": 0.0059, "900 K": 0.084}, "third": {"300 K": 1.6e-06, "600 K": 0.0022, "900 K": 0.028}}, "undoped_carriers_of_each_sign_per_cm3": {"300 K": 52000000000000.0, "600 K": 8.2e+16, "900 K": 1.3e+18}, "fermi_level_above_the_conduction_band_bottom_eV": {"300 K": [-0.08, -0.01, 0.08, 0.32], "600 K": [-0.21, -0.09, 0.05, 0.31], "900 K": [-0.33, -0.19, 0.0, 0.28]}, "conductivity_mass_in_electron_masses": {"300 K": [0.65, 0.65, 0.69, 1.2], "600 K": [0.72, 0.72, 0.76, 1.3], "900 K": [0.84, 0.84, 0.89, 1.4]}, "seebeck_mass_in_electron_masses": {"300 K": [0.85, 0.85, 0.87, 0.34], "600 K": [0.87, 0.87, 0.88, 0.62], "900 K": [0.88, 0.88, 0.88, 0.81]}, "highest_power_factor_over_relaxation_time_1e10_W_per_m_K2_s": {"300 K": 5.0, "600 K": 13, "900 K": 18}, "doping_at_that_power_factor_per_cm3": {"300 K": 7e+19, "600 K": 2e+20, "900 K": 2e+20}, "seebeck_coefficient_at_that_power_factor_microvolt_per_K": {"300 K": -128, "600 K": -152, "900 K": -169}, "gap_of_these_bands_eV": 0.65}, "structure": {"cell": {"a": 19.519, "b": 3.905, "c": 7.324, "beta": 102.48}, "sites": [["Cu", "4i", 0.0468, 0, 0.163], ["Cu", "4i", 0.2902, 0, 0.5782], ["Zr", "4i", 0.3624, 0, 0.9624], ["Te", "4i", 0.2528, 0, 0.2208], ["S", "4i", 0.0747, 0, 0.8597], ["S", "4i", 0.4104, 0, 0.6835]], "relaxed_in": "r²SCAN", "starting_structure": "a calculated one from the Open Quantum Materials Database"}, "ground_state": {"method": "r²SCAN", "program": "dft", "energy_above_hull_meV_per_atom": 52, "magnetic_order": "none"}, "notes_on_the_results": {"notes": ["The bands are r²SCAN's, corrected by a fit to HSE06's own levels at 36 k-points. Near the edges the fit misses a point that is left out of it by about 3 meV, on average.", "The bands have a gap of 0.65 eV, against a gap of 0.25 eV in r²SCAN with spin–orbit coupling. HSE06 was made self-consistent on a thin k-mesh, which can widen a narrow gap by about 0.05 eV.", "Within 0.3 eV of their bottom, the conduction bands have minima at the zone-boundary point k = (0, 0, 0.5) (one valley). Here k is in the reciprocal axes of the conventional cell. Valleys with a barrier of under 15 meV between them count as one. Where two bands cross, the interpolation can make the crossing look like a valley.", "The sums count the calculated bands' states within 1.2 eV of the band edges, with BoltzTraP2's limit on the Fermi function's argument (fd._FD_XMAX) set to 60. For the second set, our script finds the mean squared velocity at each energy in bins of 0.005 meV, on up to eight randomly shifted k-meshes.", "BoltzTraP2 interpolated the bands from 2,707 k-points that symmetry leaves distinct, and misses further points near the edges by about 1 meV. The crystal's lattice planes lie up to 9.5 Å apart, so each k-point near a band edge was put on a line of 16 across the zone, at right angles to those planes. As a check, the sums were repeated with lines of half as many, and with a Fourier series that is smoother from one line to the next, each time with other random shifts. That changes the given tables of Seebeck coefficients and conductivities by 5% or less, with a coefficient's size taken as at least 86 μV/K and at most 500. Any that it changes by over 5%, or doesn't give, is null, as is an axis's coefficient wherever its conductivity is. So is any mass or power factor that rests on one, or itself changes by over 10%, or whose best doping isn't settled.", "The undoped crystal's own electrons and holes change the coefficient by 10 μV/K or more up to 10¹⁸ per cm³ at 600 K and up to 10¹⁹ at 900 K, and the second set's often at heavier doping and lower temperature too. Those values, of which some even have their sign reversed, hang on the gap, and on giving electrons and holes the same relaxation time.", "The undoped values hang on the gap, and the coefficient above all on the assumption that electrons and holes have the same relaxation time. At 300 and 600 K they hold only for a perfect crystal, since a real one's defects can outnumber so few carriers."]}, "run_times": {"this_property": ["r²SCAN+SOC single point with band energies, 10 runs (12 atoms, 80 k-points): from 19 s (bands at 6 k-points) to 67 s (bands at 96 k-points) on 16 vCPUs, summing to 6.1 min.", "Gaussian-process model of a hybrid's correction to the bands, 3 runs: 1 to 2 s each on 4 vCPUs (AMD EPYC), summing to 4 s.", "HSE06+SOC single point with band energies, 2 runs (12 atoms, 15 k-points, light settings): 1.9 min (bands at 12 k-points) and 3.1 min (bands at 18 k-points) on 16 vCPUs.", "r²SCAN+SOC single point with band energies, 22 runs (12 atoms, 80 k-points): from 62 s (bands at 97 k-points) to 2.9 min (bands at 96 k-points) on 16 vCPUs (Intel Xeon), summing to 43 min.", "BoltzTraP2, band interpolation and Boltzmann transport (12 atoms, 7 bands, 2,707 irreducible k-points): 2.3 min on 16 vCPUs (AMD EPYC).", "BoltzTraP2, band interpolation and Boltzmann transport, 2 runs (12 atoms, 7 bands): 66 s (2,707 irreducible k-points) and 67 s (1,365 irreducible k-points) on 4 vCPUs (AMD EPYC).", "BoltzTraP2, band interpolation and search for valleys (12 atoms, 7 bands, 590 irreducible k-points): 20 s on 4 vCPUs (AMD EPYC).", "Together these used 15 vCPU-hours."]}}